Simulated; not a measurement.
{"formula": "C4H6K2MoO11", "space_group": "P2_1", "property": "refractive index and optical absorption", "method": {"name": "r²SCAN+U+rVV10 by independent particles, moved to HSE06's gap, without excitons, local fields, phonons or spin–orbit coupling", "program": "dft", "known_error": "In our tests on 54 crystals with direct gaps over 1.2 eV, it missed the refractive index measured below the gap by 3% on average, while Abbe numbers were about a quarter too high, and absorption near the edge was often only half the measured."}, "notes": ["The onsets share the error of HSE06's gap. In our tests on 35 oxides of early transition metals to which it gave over 4 eV, HSE06's gap was always wider than the measured one, mostly an edge of absorption, by 1.0 eV on average.", "Coordinates of k are in the reciprocal axes of the conventional cell.", "The remaining notes are on the crystal's structure and ground state.", "In our tests on oxides, the gap in r²SCAN with a U missed measured ones by 0.5 eV on average, and was about as often too wide as too narrow."], "structure": {"cell": {"a": 7.12, "b": 10.497, "c": 7.443, "beta": 95.03}, "sites": [["K", "2a", 0.0887, 0, 0.287], ["K", "2a", 0.3612, 0.2781, 0.0071], ["Mo", "2a", 0.0948, 0.9079, 0.7708], ["H", "2a", 0.1021, 0.1896, 0.6681], ["H", "2a", 0.1792, 0.2896, 0.5495], ["H", "2a", 0.2096, 0.7038, 0.3338], ["H", "2a", 0.3098, 0.5969, 0.8299], ["H", "2a", 0.3814, 0.4399, 0.4044], ["H", "2a", 0.5105, 0.5735, 0.3409], ["C", "2a", 0.2087, 0.6004, 0.3117], ["C", "2a", 0.2193, 0.576, 0.1108], ["C", "2a", 0.3891, 0.544, 0.4106], ["C", "2a", 0.424, 0.5826, 0.6051], ["O", "2a", 0.005, 0.247, 0.1524], ["O", "2a", 0.0401, 0.55, 0.3667], ["O", "2a", 0.1099, 0.4909, 0.0404], ["O", "2a", 0.1352, 0.3074, 0.2883], ["O", "2a", 0.1614, 0.2738, 0.6754], ["O", "2a", 0.2271, 0.8678, 0.6002], ["O", "2a", 0.2532, 0.0345, 0.9031], ["O", "2a", 0.2742, 0.9082, 0.9838], ["O", "2a", 0.2776, 0.5682, 0.6988], ["O", "2a", 0.3364, 0.636, 0.0284], ["O", "2a", 0.4234, 0.1217, 0.3288]], "relaxed_in": "r²SCAN+U+rVV10 (U = 2.7 eV on Mo)", "starting_structure": "a measured one from the Crystallography Open Database"}, "values": {"refractive_index_at_long_wavelengths": 1.67, "electronic_permittivity": 2.79, "refractive_index_at_589_nm": 1.7, "refractive_index_at_589_nm_by_polarisation": {"along b": 1.67, "at 21° from c": 1.69, "at 26° from a": 1.73}, "birefringence_at_long_wavelengths": 0.052, "birefringence_at_589_nm": 0.057, "abbe_number": 36, "onset_of_direct_absorption_at_1_per_μm_eV": 4.54, "onset_above_band_gap_eV": 0.01, "onset_of_direct_absorption_at_10_per_μm_eV": 4.56, "direct_absorption_at_589_nm_per_μm": 0, "efficiency_of_an_ideal_solar_cell_0.5_μm_thick_by_direct_absorption_percent": 0.0}, "ground_state": {"method": "r²SCAN+U+rVV10", "program": "dft", "energy_above_hull_meV_per_atom": 340, "magnetic_order": "none"}, "notes_on_the_results": {"notes": ["Every transition is moved up by 1.24 eV, which makes the least direct gap 4.54 eV, as in HSE06. That is also its band gap, to within 0.02 eV.", "The transition across r²SCAN+U+rVV10's least direct gap, at the zone-boundary point k = (0.5, 0, 0), is weak: its Kane energy 2|p|²/m is 0.20 eV, as a mean over polarisations. That is summed over the 2 transitions within about 0.03 eV of the lowest. The first transition at that point whose mean Kane energy is 1 eV or more lies 2.89 eV higher. But absorption is strong just above that gap, so the transition across the least direct gap doesn't describe the edge.", "Some polarisation reaches 1 per μm at 4.54 eV, and at 4.65 eV all of them do, a spread of 0.11 eV. The first polarisation lies at 39° from a and the last at 35° from c, 89° apart.", "Up to 12 eV, the mean ε₂, smoothed by 0.1 eV, has 9 peaks, of which the lowest in energy and the most prominent are 1.0 at 4.6 eV, 3.0 at 7.4 eV, 3.3 at 8.0 eV and 2.3 at 10.5 eV."]}, "run_times": {"this_property": ["HSE06 single point with band energies (48 atoms, 12 k-points, bands at 6 k-points): 37 s on 16 vCPUs (AMD EPYC).", "r²SCAN+U+rVV10 single point with independent-particle optics (48 atoms, 72 k-points, 36-point k-mesh for the optics, 257 bands, k·p interpolation between the k-points): 46 s on 16 vCPUs (AMD EPYC).", "r²SCAN+U+rVV10 single point with independent-particle optics (48 atoms, 72 k-points, 1 k-point for the optics, 81 empty bands): 59 s on 16 vCPUs (AMD EPYC).", "Together these used 38 vCPU-minutes."]}}